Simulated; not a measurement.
{"formula": "V2WTe6", "space_group": "C2/m", "property": "magnetic moments under pressure", "method": {"name": "r²SCAN+rVV10, from cells of slightly less and more volume with the shape and atoms relaxed, at 0 K", "program": "dft", "known_error": "In our tests of r²SCAN on three strongly magnetic metals, the net moment's fall with pressure was within 12% of the measured one in two of them, but three times too small in YFe₂, and in 29 crystals whose d ln m/d ln V was 1 or more, another meta-GGA found no magnetic order in half, and typically differed by a factor of two in the rest."}, "notes": ["Its molecules, chains or layers are only weakly bound to one another, so the modulus, and any slope per GPa, is rough.", "The values leave out spin–orbit coupling.", "The remaining notes are on the crystal's structure and ground state.", "r²SCAN+rVV10 can give a metal moments that are too large, or that the real one lacks, and can choose the wrong order."], "caution": "The crystal's structure or ground state is in some doubt; see the notes after the results.", "values": {"log_moment_slope_with_log_volume": 1.52, "hydrostatic_bulk_modulus_GPa": 28.1}, "structure": {"cell": {"a": 17.418, "b": 3.586, "c": 8.135, "beta": 112.78}, "sites": [["V", "4i", 0.3459, 0, 0.6939], ["W", "2a", 0, 0, 0], ["Te", "4i", 0.1681, 0, 0.0767], ["Te", "4i", 0.1719, 0, 0.5712], ["Te", "4i", 0.4956, 0, 0.2522]], "relaxed_in": "r²SCAN+rVV10", "starting_structure": "a guess, made by putting other elements into a known structure and scaling its cell"}, "ground_state": {"method": "r²SCAN+rVV10", "program": "dft", "energy_above_hull_meV_per_atom": 131, "magnetic_order": "antiferromagnetic"}, "notes_on_the_results": {"notes": ["With 2% less and more volume (steps of 0.02 in ln V), and the shape and atoms relaxed, in the same magnetic order, the pressure changes by +0.61 and −0.52 GPa, which is a bulk modulus of 28.1 GPa. Each 1% of volume changes a by 0.46%, b by 0.20% and c by 0.48%, and the angles too.", "The integral of the spin density's size, which is 0.46 μB per atom, changes by −3.42% when squeezed and by +2.67% when stretched, so d ln m/d ln V is 1.52.", "The remaining notes are on the crystal's structure and ground state.", "The ground state's bands, in r²SCAN+rVV10, touch or overlap only slightly, and that functional can close a real gap."]}, "run_times": {"this_property": ["r²SCAN+rVV10 relaxation in a fixed cell, 9 runs (9 atoms, 405 k-points, spin-polarised): from 29 s (1 step) to 3.8 min (4 steps) on 16 vCPUs, summing to 15 min."]}}